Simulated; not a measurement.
{"formula": "CaLa2Y6", "space_group": "P-1", "property": "altermagnetism and spin splitting", "method": {"name": "r²SCAN", "program": "dft", "known_error": "Its classing of a given order agreed with a second analysis for all 137 antiferromagnets in our tests, so it is as sure as the calculated order and structure."}, "notes": ["The remaining notes are on the crystal's structure and ground state.", "r²SCAN can give a metal moments that are too large, or that the real one lacks, and can choose the wrong order."], "structure": {"cell": {"a": 7.395, "b": 9.199, "c": 9.766, "alpha": 76.77, "beta": 78.87, "gamma": 89.68}, "sites": [["Ca", "2i", 0.2131, 0.3349, 0.1438], ["La", "2i", 0.3776, 0.337, 0.4818], ["La", "2i", 0.4184, 0.9887, 0.338], ["Y", "2i", 0.0439, 0.3276, 0.8146], ["Y", "2i", 0.0821, -0.0014, 0.6691], ["Y", "2i", 0.1177, 0.667, 0.5153], ["Y", "2i", 0.2484, 0.9989, 0.9979], ["Y", "2i", 0.2823, 0.6695, 0.8511], ["Y", "2i", 0.4491, 0.6706, 0.1823]], "relaxed_in": "r²SCAN", "starting_structure": "a calculated one from the Alexandria database"}, "values": {"is_altermagnet": false, "largest_spin_moment_within_a_sphere_μB": 0.4}, "ground_state": {"method": "r²SCAN", "program": "dft", "energy_above_hull_meV_per_atom": 44, "magnetic_order": "antiferromagnetic"}, "notes_on_the_results": {"notes": ["In the calculated order, spins are opposed in all of the Y3–Y3 pairs at 3.64 Å and in none of the Y1–Y6 pairs at 3.64 Å. An element's sites are numbered as they come in the structure. The real crystal's pattern can be another.", "It isn't an altermagnet, since an inversion takes one spin's atoms to the other's, which makes the two spins' bands the same at every k-point. None of the orders that were searched is one."]}}